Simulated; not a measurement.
{"step": "HCOOH* + O* → HCOO* + OH*", "covered_by": "O*, 15 in the cell, or 13.5 a nm²", "face": "Mo(321)", "about": "Part of a network of reactions for the thermal atomic layer deposition of Mo on itself. The slab was cut from the crystal at rev-vdW-DF2's lattice (a = 3.149 Å), and is 8.2 Å thick, with its lowest 45% of atoms held. It has narrow (110) terraces, between close-packed steps. In rev-vdW-DF2's tests of this slab with Cl, CO and an adatom, a finer k-mesh than the energies' moved an energy of adsorption by up to 0.02 eV (0.9%), a wider cell (where the site was the same) by 0.010 eV (0.5%), and more held layers by 0.007 eV (0.4%), where the percentages are of those energies' mean size.", "method": "Plane-wave PAW DFT in our DFT code. rev-vdW-DF2 made the structures and vibrations, from starts that learned potentials proposed, and r²SCAN+rVV10, optB88-vdW and RPBE are single points on those structures. optB88-vdW is close kin to rev-vdW-DF2, so their agreement shows little. RPBE has no dispersion, so it binds large fragments too weakly, to the slab and to each other. A star marks what is adsorbed. Energies are electronic, with no zero-point energy unless they say so. PET-MAD ran with D3 dispersion. The slab is Mo66, with its lowest 30 atoms held, in a cell of 1.11 nm² by 25 Å, with a dipole correction. Its k-mesh is 2×2 shifted for structures and 3×3 for energies, which are extrapolated from a Gaussian smearing of 0.2 eV. Each energy had a search for lower electronic states. rev-vdW-DF2's also tested for a magnet, and the other methods have spin only where it found one. In a bond or a structure the slab's atoms are marked (s) and the layer's (l), and z is from the slab's highest atom under the layer alone. Atoms count as bonded within 1.22 times the sum of their covalent radii plus 0.1 Å, and hollows of different stacking aren't told apart. Wavenumbers are with the slab held still, so by the reduced mass the stretch of a bond to one of its atoms is too low, by up to about half where that atom is much the lighter. The layer is held still too, so the stretch of a heavy atom's bond to one of its light atoms can be several times too low. The layer's copies are spectators, and whatever the equation names is added to them. Every structure has that same count, which stay whole on the slab but are arranged anew, and its energy is taken against the layer alone, as its own search arranged it, which needn't be the lowest way. What is added can squeeze the spectators into the rest of a small cell, which can cost more than on a wide face at this coverage. Only a metal atom that is added, bare or in a complex, may bond to spectators, and not if one of its ligands is their like. Any other bond to one counts as another species, and so as another step. Whether such a layer would form, or last at a process's temperature, isn't tested here. Each reactant and product is at its lowest found, in a cell of its own with the whole layer.", "the_layer_alone_in_rev-vdW-DF2": {"copies_by_their_bonds": {"O to 3 Mo": 7, "O to 4 Mo": 5, "O to 2 Mo": 3}}, "search": "The learned potential PET-MAD began 18 scans and 40 guesses with the bonds half made, tried tops in 64 further arrangements of the spectators, and refined the lowest. DFT tried 2 of its lowest paths, and a lower one may exist. Moves between sites, of the spectators too, are taken to be faster than the step.", "known_errors": ["Against 15 barriers of small molecules on Ru, Rh, Ir and NiAl, derived from measurements (three are those of functionals that match molecular beams, one of them RPBE), the mean absolute error was 0.41 eV (46% of the mean size) in rev-vdW-DF2, 0.50 (55%) in r²SCAN+rVV10, 0.35 (39%) in optB88-vdW and 0.16 (18%) in RPBE. On average rev-vdW-DF2 put the 7 from the gas 0.56 eV (77%) too low, the 5 splittings on the surface 0.29 eV (31%) too low and the 3 recombinations 0.28 eV (22%) too high. In rev-vdW-DF2, 29 differences between them of over 0.2 eV (0.87 on average) were 58% off, and 86% had the right sign. So rev-vdW-DF2 missed our pass mark (0.2 eV and 25%, with differences under 50% off and 85% right in sign). RPBE met it. Trends between faces are barely tested. No measured case had a halogen, a precursor or a large ligand, or was on Mo or a silicide.", "That check is of clean faces. Among spectators only two values were checked, water's binding among O on Ru and CO's barrier to burning among O on Rh (with 0.44 of a layer, against the measured 0.5), and the mean absolute error was 0.18 eV (20% of the mean size) in rev-vdW-DF2, 0.33 (37%) in r²SCAN+rVV10, 0.18 (21%) in optB88-vdW and 0.27 (30%) in RPBE. These are too few for a pass.", "A lower arrangement may exist. A fragment that is no step's reactant has seldom had such a start.", "Of 161 random states and tops on covered faces, a search twice as long from another seed found one lower by over 0.1 eV for 29 (18%), by 1.12 eV at most, and only a higher one for 25. It found one for 1 of the 2 that had none.", "In 14 random cases with no spin in the narrower cells, VASP's r²SCAN+rVV10 gave the saddles' heights over their two ends within 0.008 eV of this program's on average (1.0% of their mean size), and 0.04 eV at worst."], "outcome": "The top is a saddle that was converged on DFT's forces, with a negative curvature along its mode. DFT relaxations from its two sides gave the structures before and after it. Those could stop at 0.05 eV/Å, so either may be a shelf and no true minimum.", "in_rev-vdW-DF2": {"apart": {"HCOOH*": "O to 2 Mo", "O*": "O to 3 Mo", "OH*": "O to 2 Mo", "HCOO*": "O to 2 Mo; C to 1 Mo; O to 1 Mo"}, "along_the_path": {"before": {"eV_against_the_top_on_the_structures_mesh": -0.3, "parting_O4–H5_Å": 1.04, "forming_H5–O6_Å": 1.53, "bonded": "O to 2 Mo; O to 3 Mo"}, "top": {"eV_against_the_top_on_the_structures_mesh": 0.0, "parting_O4–H5_Å": 2.64, "forming_H5–O6_Å": 0.98, "bonded": "O to 2 Mo; O to 3 Mo"}, "after": {"eV_against_the_top_on_the_structures_mesh": -0.24, "parting_O4–H5_Å": 3.12, "forming_H5–O6_Å": 0.98, "bonded": "O to 1 Mo; C to 1 Mo; O to 2 Mo; O to 3 Mo"}}, "at_the_top": {"bonds_to_the_slab_Å": {"O1–Mo(s)": [2.09, 2.15], "O6–Mo(s)": [2.08, 2.13, 2.18]}, "own_bonds_Å": {"O1–C2": 1.33, "C2–H3": 1.1, "C2–O4": 1.22, "H5–O6": 0.98}, "bader_charge_e": -1.11, "bader_charges_e": {"O1": -1.14, "C2": 1.55, "H3": 0.12, "O4": -1.12, "H5": 0.62, "O6": -1.14}, "work_function_eV": {"the_layer_alone": 6.05, "with_it": 5.87}, "wavenumbers_cm-1": "58i 55 164 193 267 319 381 401 510 622 687 767 986 1139 1303 1621 2975 3568", "to_the_nearest_spectators_Å": ["O6–O(l) 2.65", "O1–O(l) 2.69", "O6–O(l) 2.75"], "structure_Å": "O1 0.00 0.00 1.37; C2 0.37 -0.45 2.57; H3 0.02 0.17 3.42; O4 1.04 -1.46 2.67; H5 -0.88 -2.83 1.48; O6 -0.80 -2.52 0.55; Mo(s) -1.38 0.73 -0.10; Mo(s) 0.67 -1.18 -0.22; Mo(s) -2.19 -1.88 -1.00; Mo(s) -0.19 -3.77 -1.00; O(l) 1.18 -4.29 0.44; O(l) 2.03 0.31 -0.36; O(l) -2.77 -0.61 0.44"}}, "run_times": ["a search for a fragment's layers with the learned potential PET-MAD (92 atoms): 1,956 s on 16 vCPUs (AMD EPYC).", "anneals by molecular dynamics, and relaxations with a learned potential, and not DFT (81 atoms): 141 s on one shared H100.", "relaxations with a learned potential, and not DFT (81 atoms): 2 s on one shared H100.", "rev-vdW-DF2 relaxation of a slab in our DFT code, 5 runs (81 atoms): 82 to 130 s each on 16 vCPUs (AMD EPYC, Intel Xeon).", "rev-vdW-DF2 single point on a slab in our DFT code, with a search for lower electronic states, 3 runs (81 to 87 atoms): 31 to 520 s each on 16 vCPUs (AMD EPYC).", "a search for a fragment's poses with the learned potential PET-MAD (71 atoms): 361 s on 16 vCPUs (Intel Xeon).", "a search for a step's saddles with the learned potential PET-MAD, 2 runs (72 to 87 atoms): 1,064 to 2,692 s each on 16 vCPUs (AMD EPYC, Intel Xeon).", "a search for a fragment's poses among spectators with the learned potential PET-MAD (86 atoms): 411 s on 16 vCPUs (AMD EPYC).", "rev-vdW-DF2 search for a saddle and its ends in our DFT code, with the learned potential PET-MAD choosing the steps (87 atoms): 4,295 s on 16 vCPUs (Intel Xeon).", "r²SCAN+rVV10 single point on a slab in our DFT code, with a search for lower electronic states, 2 runs (81 to 87 atoms): 199 to 326 s each on 16 vCPUs (AMD EPYC).", "optB88-vdW single point on a slab in our DFT code, with a search for lower electronic states, 2 runs (81 to 87 atoms): 76 to 87 s each on 16 vCPUs (AMD EPYC).", "RPBE single point on a slab in our DFT code, with a search for lower electronic states, 2 runs (81 to 87 atoms): 53 to 71 s each on 16 vCPUs (AMD EPYC).", "rev-vdW-DF2 force constants of an adsorbate by finite differences in our DFT code (87 atoms): 831 s on 16 vCPUs (Intel Xeon)."]}